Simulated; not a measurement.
{"formula": "YZr", "space_group": "Pmmn", "property": "electric field gradients and quadrupole couplings", "method": {"name": "r²SCAN", "program": "dft", "known_error": "In our tests on 74 crystals, none a known magnet or with a U, 83 quadrupole couplings lay typically 10% from the measured ones, but small ones can be far off, and in four salts with nearly degenerate d orbitals Fe's Mössbauer splittings were mostly 1.6 to 3 times too large."}, "notes": ["The gradients are for atoms at rest. Vzz is the tensor's principal value of largest size. A coupling is the size of eQVzz/h, for the isotope's tabulated quadrupole moment Q (Stone, IAEA, INDC(NDS)-0833, 2021). A site's number counts its element's sites in the structure's order.", "The gradients are those of the magnetic state, whose order, uneven filling of the orbitals or slight distortion can give a site a gradient or an asymmetry that the structure's symmetry forbids. Where it makes a site's atoms differ, the largest is given. An NQR line leaves out the hyperfine field of that order, which would split it."], "caution": "Some of these results are doubtful; see the notes after them.", "values": {"sites": {"Y1": {"Vzz_1e21_V_per_m2": -6.72, "asymmetry": 0.97}, "Y2": {"Vzz_1e21_V_per_m2": 4.14, "asymmetry": 0.01}, "Zr1": {"Vzz_1e21_V_per_m2": 3.27, "asymmetry": 0.74, "Vzz_axis": "along c", "isotope": "91Zr", "quadrupole_coupling_size_MHz": 13.9, "highest_NQR_line_MHz": 3.83}, "Zr2": {"Vzz_1e21_V_per_m2": 5.29, "asymmetry": 0.07, "Vzz_axis": "along b", "isotope": "91Zr", "quadrupole_coupling_size_MHz": 22.5, "highest_NQR_line_MHz": 6.75}}}, "structure": {"origin_choice": 2, "cell": {"a": 3.401, "b": 5.375, "c": 12.142}, "sites": [["Y", "2a", 0.25, 0.25, 0.0583], ["Y", "2b", 0.25, 0.75, 0.2236], ["Zr", "2a", 0.25, 0.25, 0.5341], ["Zr", "2b", 0.25, 0.75, 0.6836]], "relaxed_in": "r²SCAN", "starting_structure": "a calculated one from the Open Quantum Materials Database"}, "ground_state": {"method": "r²SCAN", "program": "dft", "energy_above_hull_meV_per_atom": 88, "magnetic_order": "ferromagnetic", "kind_of_order_is_decided_in_this_method": false}, "notes_on_the_results": {"notes": ["At Y1 and Y2, a coarser mesh of k-points may change the gradient by up to a quarter, or by 0.04 × 10²¹ V/m² where it is small.", "Where the asymmetry is near 1, Vzz's sign and axis say little.", "The remaining notes are on the crystal's structure and ground state.", "Another structure of this formula, one from OQMD in space group Pbcm, lies 23 meV per atom below the crystal.", "The magnetic order is undecided, since the lowest states are too close to rank with confidence. DFT often gives a metal weak moments that the real one lacks, so this one's may not be real."]}, "run_times": {"this_property": ["r²SCAN single point with electric field gradients, 2 runs (8 atoms, spin-polarised): 68 s (864 k-points) and 2.1 min (1,760 k-points) on 16 vCPUs (Intel Xeon)."]}}